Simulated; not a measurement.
{"formula": "SrIr2Ge2", "space_group": "I4/mmm", "property": "phonon-limited electrical resistivity", "method": {"name": "Harmonic phonons and their coupling to the electrons by linear response in r²SCAN, without spin–orbit coupling, and then the Boltzmann equation, whose result our own script scales to the converged plasma energy", "program": "dft", "known_error": "In our tests it gave 0.35 to 1.6 times the measured resistivities of 37 compounds, and typically 0.85 times."}, "notes": ["The mesh of phonons stands for a supercell 12 Å wide. The electrons' smearing of 0.4 eV, with which the phonons were calculated, can hide a weak charge-density wave. For the sums over the Fermi surface, the phonons and their coupling were interpolated onto a much denser mesh.", "The resistivity that is given without an axis is the inverse of the conductivity's mean over directions, the mean free path is a mean too, and the plasma energy a root mean square.", "Spin–orbit coupling is left out, which may matter with Ir.", "In our tests on 20 superconductors, λ in r²SCAN was typically 1.5 times the value inferred from experiment."], "caution": "Some of these results are doubtful; see the notes after them.", "structure": {"cell": {"a": 4.2, "c": 10.794}, "sites": [["Sr", "2a", 0, 0, 0], ["Ir", "4d", 0, 0.5, 0.25], ["Ge", "4e", 0, 0, 0.3687]], "relaxed_in": "r²SCAN", "starting_structure": "a calculated one from the Materials Project"}, "values": {"resistivity_300K_microohm_cm": 18, "resistivity_by_axis_300K_microohm_cm": {"a": 25, "c": 12}, "resistivity_rise_300K_percent_per_K": 0.35, "resistivity_77K_microohm_cm": 3.2, "resistivity_of_8nm_wire_along_best_of_three_axes_300K_microohm_cm": 25, "current_weighted_mean_free_path_300K_nm": 13, "drude_lifetime_300K_fs": 17, "electronic_thermal_conductivity_by_wiedemann_franz_300K_W_per_m_K": 41, "plasma_energy_eV": 4.0, "plasma_energy_by_axis_eV": {"a": 3.4, "c": 5.0}, "root_mean_square_fermi_speed_1e6_m_per_s": 0.71, "states_of_both_spins_at_fermi_level_per_eV_per_atom": 0.23, "electron_phonon_coupling_lambda": 0.23, "transport_electron_phonon_coupling": 0.25, "phonon_energy_below_which_half_of_the_transport_coupling_lies_meV": 12, "phonon_energy_below_which_half_of_the_resistivity_at_77K_lies_meV": 11}, "ground_state": {"method": "r²SCAN", "program": "dft", "energy_above_hull_meV_per_atom": 0, "magnetic_order": "none"}, "notes_on_the_results": {"notes": ["In μΩ cm, the resistivity is 1207 times the transport coupling, λ_tr, over the square of the plasma energy in eV, times 0.97 for how fully 300 K excites the phonons, and times 0.99 for the rest: the current favours the states that scatter least, and the bands change within kT of the Fermi level. The rise with temperature and the value at 77 K are by Ziman's formula, which at 77 K lay 10 to 80% above the full Boltzmann equation in our tests.", "The wire is a square one along c, the best of three directions at right angles, whose walls scatter every electron diffusely. Wires in other directions may differ: in our two tests on cubic metals, they gave up to 7% more in NiAl, and about twice as much in ReO₃.", "The mean free path isn't scaled to the converged plasma energy, and its convergence with the mesh for the Fermi surface wasn't checked. With an eighth of the points on the mesh for the Fermi surface, the resistivity comes out within 1%, and the wire's differs by 1%. The full mesh's density of states is within 3% of the converged one. The phonons' own mesh wasn't refined. At q = (0.5, 0, 0.5) in the reciprocal axes of the cell that is given, where a distortion would double the primitive cell, the phonons are merely interpolated, so an instability there could be missed."]}, "run_times": {"this_property": ["r²SCAN single point, 2 runs (5 atoms): 6 s (128 k-points) and 14 s (864 k-points) on 4 vCPUs (Intel Xeon).", "r²SCAN relaxation (5 atoms, 400 k-points, 3 steps): 10 s on 4 vCPUs (Intel Xeon).", "r²SCAN DFPT electron–phonon coupling with its ground state, Boltzmann resistivity and Eliashberg equations (5 atoms, 432 k-points, 16-point q-mesh, 8,192-point fine k- and q-mesh): 30 min on 16 vCPUs (AMD EPYC).", "Together these used 8.0 vCPU-hours."]}}